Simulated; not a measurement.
{"formula": "NiTa2O6", "space_group": "P4_2/mnm", "property": "relaxed structure and ground state", "method": {"name": "rev-vdW-DF2", "program": "VASP 6.6.1", "in_general": "The crystal is relaxed with density functional theory in VASP, a plane-wave PAW code, using rev-vdW-DF2, a nonlocal van der Waals functional, with spin. DFT starts from a learned potential's guess (PET-MAD or PET-OMat) where that lies near the starting structure, and from the starting structure too where the guess goes far. A few collinear magnetic orders are tried wherever a moment survives, and the relaxation keeps the starting symmetry unless such an order lowers it. All this is at 0 K, for perfectly ordered crystals, without zero-point energy, spin–orbit coupling or a Hubbard U. VASP gives the energies, forces and stresses, and our own optimiser moves the atoms and the cell, with the stress corrected for the finite cutoff.", "caveats": ["This functional's exchange is a GGA's, which makes a magnetic insulator's gap far too narrow, or closes it. In our test rev-vdW-DF2 gave NiCl₂ 1.0 eV, where HSE06 gave 4.2."]}, "notes": ["This functional's exchange is a GGA's, which makes a magnetic insulator's gap far too narrow, or closes it. In our test rev-vdW-DF2 gave NiCl₂ 1.0 eV, where HSE06 gave 4.2."], "values": {"volume_Å3_per_atom": 11.38, "density_g_per_cm3": 8.37, "formation_energy_eV_per_atom": -2.506, "band_gap_eV": 1.34, "least_direct_gap_eV": 1.37, "magnetic_order": "antiferromagnetic", "net_spin_moment_μB_per_formula_unit": 0.0, "largest_atomic_spin_moment_μB": 1.53}, "structure": {"cell": {"a": 4.748, "c": 9.088}, "sites": [["Ni", "2a", 0, 0, 0], ["Ta", "4e", 0, 0, 0.331], ["O", "4f", 0.3082, 0.3082, 0], ["O", "8j", 0.2973, 0.2973, 0.327]], "relaxed_in": "rev-vdW-DF2", "starting_structure": "a measured one from the Crystallography Open Database", "before_relaxation": {"space_group": "P4_2/mnm", "cell": {"a": 4.722, "c": 9.15}, "sites": [["Ni", "2a", 0, 0, 0], ["Ta", "4e", 0, 0, 0.3316], ["O", "4f", 0.307, 0.307, 0], ["O", "8j", 0.297, 0.297, 0.327]]}}, "measured": ["Measured at an unlisted temperature: a = 4.722 Å and c = 9.150 Å (Müller-Buschbaum and Wichmann, Zeitschrift für anorganische und allgemeine Chemie, 1986; COD 2002356). The relaxed volume is 0.4% larger. In the measured cell, the relaxed fractional coordinates put every atom within 0.01 Å of its measured place."], "notes_on_the_results": {"notes": ["Relaxed NiTa₂O₆: space group P4_2/mnm, 18 atoms in the primitive cell, 11.38 Å³ per atom, 8.37 g/cm³", "Neighbours: Ni has 6 O (2 at 2.07 and 4 at 2.08 Å) [NiO₆ octahedron, angles 82 to 98°]. Ta has 6 O (2 at 1.98 and 4 at 2.00 Å) [TaO₆ octahedron, angles 80 to 97°]. O1 has 2 Ta at 2.00 Å and 1 Ni at 2.07 Å. O2 has 2 Ta at 1.98 and 2.00 Å and 1 Ni at 2.08 Å. The shortest Ni–Ta distance is 3.01 Å and Ta–Ta 3.07 Å.", "Formation energy: −2.506 eV per atom, from ferromagnetic fcc Ni (space group Fm-3m), bcc Ta (space group Im-3m) and O₂ molecules.", "Magnetism: antiferromagnetic, with no net moment. Spins are opposed in half of the Ni–Ni pairs at 4.75 Å and in half at 5.65 Å. The spins form (100) layers 2.4 Å apart, two up and two down. The moments within atomic spheres, whose radii are about 0.4 of each atom's shortest bond and so grow with it, are Ni ±1.53, O1 ±0.03, O2 ±0.05 μB.", "This is the lowest state found from six collinear starts. On the structure relaxed from parallel spins, rougher runs with fewer k-points give the states these energies in meV per Ni, by the share of Ni–Ni pairs that are opposed: this order (half at 4.75 Å and half at 5.65 Å), −17.0; none at 4.75 Å and all at 5.65 Å, −1.2; none at 4.75 Å and half at 5.65 Å, −1.0; parallel, 0; all at 4.75 Å and half at 5.65 Å, +0.1. With the full k-points, and relaxed only where that promised a gain, this state lies 16.5 meV per Ni below parallel spins. Relaxing this order promised next to no gain, so its structure is the one to which the parallel start relaxed. The list leaves out the state without moments, which lies at +788.", "Band gap (rev-vdW-DF2): 1.34 eV, indirect. The least direct gap is 1.37 eV. That is in the zone of the magnetic cell, which is twice as large as the crystal's primitive cell and folds its bands."]}, "run_times": {"this_calculation": ["VASP, rev-vdW-DF2 single point, 12 runs: from 76 s (18 atoms, 75 k-points, light settings) to 18 min (36 atoms, 64 k-points, spin-polarised) on 32 vCPUs, summing to 58 min.", "The learned potential PET-OMat, finite-difference Hessian to precondition DFT's relaxation, 2 runs (18 atoms): 8 to 11 s each on 4 vCPUs (Intel Xeon).", "VASP, rev-vdW-DF2 relaxation, 2 runs (18 atoms, spin-polarised): 17 min (75 k-points, 4 steps) and 21 min (100 k-points, 9 steps) on 32 vCPUs (AMD EPYC).", "VASP, rev-vdW-DF2 single point with band energies (36 atoms, 64 k-points, bands at 105 k-points, spin-polarised): 60 min on 32 vCPUs (Intel Xeon).", "Together these used 83 vCPU-hours."]}}